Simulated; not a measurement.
{"formula": "Hf2Zr3NbN6", "space_group": "C2/m", "property": "Bader charges", "method": {"name": "r²SCAN, with Bader's analysis of the density", "program": "our DFT code", "known_error": "In our tests on over 100 crystals, our DFT code's and VASP's mean charges of an element differed by 0.01 e in the median, and by about 0.3 e at most, in perchlorates, where our DFT code's match a calculation with all the electrons."}, "notes": ["A Bader charge is not an oxidation state: in a salt it's usually smaller, and in an alloy it also counts how the atoms share the space.", "Our own script averages the atoms' charges, and gives any maximum of the density on a bond between two like atoms of a non-metal or metalloid to those atoms.", "Electrons between the atoms, as in an electride, count as an atom's unless the density has a maximum there.", "The values leave out spin–orbit coupling."], "values": {"mean_charges_e": {"Hf": 2.16, "Zr": 1.97, "Nb": 1.52, "N": -1.96}, "mean_basin_volumes_Å3": {"Hf": 10.7, "Zr": 11.3, "Nb": 12.8, "N": 12.0}}, "structure": {"cell": {"a": 5.57, "b": 9.637, "c": 5.537, "beta": 109.21}, "sites": [["Hf", "4g", 0, 0.1661, 0], ["Zr", "2c", 0, 0, 0.5], ["Zr", "4h", 0, 0.3393, 0.5], ["Nb", "2b", 0, 0.5, 0], ["N", "4i", 0.2381, 0, 0.2425], ["N", "8j", 0.2468, 0.1719, 0.7538]], "relaxed_in": "r²SCAN", "starting_structure": "a calculated one from the Alexandria database"}, "ground_state": {"method": "r²SCAN", "program": "our DFT code", "energy_above_hull_meV_per_atom": 60, "magnetic_order": "none"}, "run_times": {"this_property": ["Our DFT code, r²SCAN single point with Bader charges (12 atoms, 600 k-points): 16 s on 16 vCPUs (AMD EPYC)."]}}